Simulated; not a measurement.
{"formula": "Sc8FeAg2", "space_group": "C2/m", "property": "plasma frequency and Fermi velocity", "method": {"name": "r²SCAN", "program": "The DFT code and BoltzTraP2 26.3.1", "known_error": "In our tests on 28 metals, its plasma frequencies missed the measured ones by 13% in the median and were mostly too high, most of all in the magnets Fe and FeSn, at 1.7 and 2.6 times the measured."}, "notes": ["BoltzTraP2 interpolated the bands from 1816 irreducible k-points. The sums over the Fermi surface are at 300 K, without spin–orbit coupling, averaged over magnetic domains. The plasma frequency is Drude's, unscreened. All electrons are taken to have one mean free path λ, which isn't calculated. Correlations that make electrons heavier are left out.", "These are the figures of the magnetic order that is given, and can change much with that order.", "The remaining notes are on the crystal's structure and ground state.", "r²SCAN puts the magnetic metals Cr, Fe and Co too low in energy beside many of their compounds, so one that has been made can seem unstable, most of all where that element is among its competing phases.", "r²SCAN can give a metal moments that are too large, or that the real one lacks, and can choose the wrong order."], "caution": "The crystal's structure or ground state is in some doubt; see the notes after the results.", "values": {"plasma_frequency_eV": 0.91, "rms_fermi_velocity_1e5_m_per_s": 1.37, "resistivity_times_mean_free_path_1e-16_ohm_m2": 88.3, "lowest_plasma_frequency_eV": 0.82, "highest_plasma_frequency_eV": 0.99, "resistivity_times_mean_free_path_along_best_axis_1e-16_ohm_m2": 78.1, "resistivity_times_mean_free_path_along_worst_axis_1e-16_ohm_m2": 103}, "structure": {"cell": {"a": 15.88, "b": 4.891, "c": 6.382, "beta": 109.68}, "sites": [["Sc", "4i", 0.094, 0, 0.4246], ["Sc", "4i", 0.1577, 0, 0.957], ["Sc", "4i", 0.3055, 0, 0.7141], ["Sc", "4i", 0.475, 0, 0.205], ["Fe", "2a", 0, 0, 0], ["Ag", "4i", 0.3179, 0, 0.301]], "relaxed_in": "r²SCAN", "starting_structure": "a calculated one from the Alexandria database"}, "ground_state": {"method": "r²SCAN", "program": "dft", "energy_above_hull_meV_per_atom": 29, "magnetic_order": "antiferromagnetic", "kind_of_order_is_decided_in_this_method": false}, "notes_on_the_results": {"notes": ["The plasma frequency is 0.99 eV along b, 0.92 at 30° from [101] and 0.82 at 18° from [10−1], with a root mean square of 0.91. On their own k-mesh, these sums have 0.36 states per eV and atom at the Fermi level.", "The resistivity times λ is 78.1 × 10⁻¹⁶ Ω m² along b, 87.3 at 16° from the normal to the bc plane and 103 at 16° from c, with a harmonic mean of 88.3.", "The remaining notes are on the crystal's structure and ground state.", "The magnetic order is undecided, since the lowest states are too close to rank with confidence."]}, "run_times": {"this_property": ["r²SCAN single point with band energies, 11 runs (22 atoms, 240 k-points, spin-polarised): from 2.5 min to 5.5 min (both of those: bands at 320 k-points) on 16 vCPUs (AMD EPYC), summing to 46 min.", "BoltzTraP2, band interpolation and Boltzmann transport, 4 runs (22 atoms, 26 bands): from 3 s (82 irreducible k-points) to 16 s (1,816 irreducible k-points) on 4 vCPUs (AMD EPYC), summing to 29 s.", "Together these used 12 vCPU-hours."]}}